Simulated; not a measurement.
{"formula": "ScOF", "space_group": "P4_12_12", "property": "relaxed structure and formation energy", "method": {"name": "r²SCAN", "program": "dft", "known_error": "On oxides and halides in our tests, it missed measured formation enthalpies by 0.07 eV per atom and volumes by 1% on average. Its competing phases and elements may have used any of our builds. Put on one zero, their energies agreed within 0.13 meV per atom in nine of ten, but about one magnetic run in fifty ended in another state."}, "notes": ["A learned potential took the relaxation's first steps, and DFT finished it. No distortion of lower symmetry was looked for, except any that an order of spins or orbitals brings, so the crystal may be unstable against one.", "The hull is built from a list of measured and predicted phases of these elements, in the same method. Most of those were relaxed by a learned potential and then loosely by DFT, which in a few left the potential's cell as it was.", "In our tests the cohesive energies of 22 transition metals missed by 0.4 eV per atom on average, and a compound carries its elements' errors in proportion.", "The formation energy is relative to hcp Sc (ferromagnetic in r²SCAN, unlike the real metal; the moments lower that metal by about 40 meV per Sc atom), O₂ molecules and F₂ molecules.", "The gap in r²SCAN is typically 20 to 30% too narrow, by our tests."], "values": {"formation_energy_eV_per_atom": -3.975, "energy_above_hull_meV_per_atom": 102, "cohesive_energy_eV_per_atom": 6.56, "band_gap_eV": 4.79, "gap_is_direct": false, "least_direct_gap_eV": 4.82, "density_g_per_cm3": 3.51, "volume_Å3_per_atom": 12.6, "magnetic_order": "none", "dimensions_of_bonding": 3, "is_polar": false, "nearest_neighbours_Å": {"Sc–O": 1.95, "Sc–F": 2.13}, "neighbours": {"Sc": "3 O (1 at 1.95 and 2 at 2.04 Å) and 3 F (2 at 2.13 and 1 at 2.28 Å) [ScO₃F₃ octahedron, uneven bonds, angles 79 to 100°]", "O": "3 Sc (1 at 1.95 and 2 at 2.04 Å)", "F": "3 Sc (2 at 2.13 and 1 at 2.28 Å)"}, "shortest_distances_of_other_pairs_Å": {"Sc–Sc": 3.23}, "lowest_mixture_of_other_formulas": [{"formula": "Sc3O2F5", "space_group": "Pnma", "share_of_atoms": 0.667, "formation_energy_eV_per_atom": -4.145, "structure_is_by_analogy": true}, {"formula": "Sc2O3", "space_group": "Ia-3", "share_of_atoms": 0.333, "formation_energy_eV_per_atom": -3.857, "structure_is_from": "the Materials Project"}], "energy_above_that_mixture_meV_per_atom": 74}, "measured": ["Measured on ScOF (P21/c): volume 11.46 Å³/atom (diffraction)."], "structure": {"cell": {"a": 4.867, "c": 6.384}, "sites": [["Sc", "4a", 0.0336, 0.0336, 0], ["O", "4a", 0.3173, 0.3173, 0], ["F", "4a", 0.7031, 0.7031, 0]], "relaxed_in": "r²SCAN", "before_relaxation": {"source": "a calculated one from the Open Quantum Materials Database", "space_group": "P4_12_12", "cell": {"a": 4.836, "c": 6.379}, "sites": [["Sc", "4a", 0.0327, 0.0327, 0], ["O", "4a", 0.3174, 0.3174, 0], ["F", "4a", 0.705, 0.705, 0]]}}, "notes_on_the_results": {"notes": ["Through its 3 O and 3 F, Sc shares edges with 2 Sc, and corners with 8 Sc (Sc–O/F–Sc 128 to 131°).", "The crystal lies 102 meV per atom above another structure of this formula, one from the Materials Project in space group P2_1/c. That structure has a formation energy of −4.077 eV per atom and 11.4 Å³ per atom, and is listed with 12 atoms in its primitive cell. On its own mesh of k-points, that structure's gap is 5.1 eV in r²SCAN.", "No moments survive from a start with parallel spins.", "The band gap is indirect, from Γ to M. The least direct gap lies at Γ."]}, "run_times": {"relaxation_and_ground_state": ["The learned potential PET-MAD, first guess at the structure, which DFT may not use (12 atoms): 15 s on 4 vCPUs (Intel Xeon).", "r²SCAN single point, 2 runs (12 atoms): 11 s (64 k-points, spin-polarised) and 13 s (256 k-points) on 4 vCPUs (Intel Xeon).", "r²SCAN relaxation (12 atoms, 64 k-points, 5 steps): 13 s on 4 vCPUs (Intel Xeon).", "r²SCAN single point with band energies, 2 runs (12 atoms, 64 k-points): 10 s (bands at 20 k-points) and 15 s (bands at 61 k-points) on 4 vCPUs (Intel Xeon).", "Together these used 5.1 vCPU-minutes."]}}